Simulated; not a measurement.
{"formula": "TlCl2", "space_group": "I4_1/a", "property": "spin–orbit splittings at the band edges", "method": {"name": "r²SCAN with spin–orbit coupling", "program": "dft", "known_error": "In our tests on 11 semiconductors with no atom heavier than tellurium, r²SCAN's split-off energies were typically 5% under the measured ones (in Carrier and Wei, arXiv:cond-mat/0403409), while its gaps are usually too narrow, and its spin splittings have had only one test against measurement (Sakano et al., arXiv:1205.3005)."}, "notes": ["The bands, and so the gap, were made self-consistent with spin–orbit coupling, with no atom moved.", "The crystal has an inversion, which with time reversal keeps every level twofold, so no band's spins are split.", "Coordinates of k are in the reciprocal axes of the conventional cell.", "The remaining notes are on the crystal's structure and ground state.", "The gap of a halide in r²SCAN+rVV10 is typically 25 to 35% too narrow, by our tests."], "values": {"r²SCAN_gap_without_the_coupling_eV": 2.28, "r²SCAN_gap_with_the_coupling_eV": 2.28, "valence_top_at": "near k = (0.38, 0.1, 0.03)", "conduction_bottom_at": "near k = (0.32, 0.29, 1)", "valence_spin_splitting_meV": 0, "valence_spin_splitting_coefficient_α_eV_Å": 0, "conduction_spin_splitting_meV": 0, "conduction_spin_splitting_coefficient_α_eV_Å": 0}, "structure": {"origin_choice": 2, "cell": {"a": 6.975, "c": 15.058}, "sites": [["Tl", "4a", 0, 0.25, 0.125], ["Tl", "4b", 0, 0.25, 0.625], ["Cl", "16f", 0.1708, 0.0082, 0.2141]], "relaxed_in": "r²SCAN+rVV10", "starting_structure": "a calculated one from the Materials Project"}, "ground_state": {"method": "r²SCAN+rVV10", "program": "dft", "energy_above_hull_meV_per_atom": 12, "magnetic_order": "none"}, "notes_on_the_results": {"notes": ["Without the coupling, neither edge is a threefold level that lies clear of the other bands, so no split-off energy is given."]}, "run_times": {"this_property": ["r²SCAN single point, 2 runs (12 atoms): 6 s (32 k-points) and 11 s (128 k-points) on 4 vCPUs (AMD EPYC).", "r²SCAN single point with band energies, 3 runs (12 atoms, 32 k-points): from 8 s (bands at 30 k-points) to 9 s (bands at 21 k-points) on 4 vCPUs (AMD EPYC), summing to 26 s.", "r²SCAN+SOC single point with band energies (12 atoms, 32 k-points, with a search for the band edges over many further k-points): 14 s on 16 vCPUs (AMD EPYC).", "Together these used 6.6 vCPU-minutes."]}}